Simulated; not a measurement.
{"formula": "Y2TaRuSi2", "space_group": "P-4m2", "property": "Bader charges", "method": {"name": "r²SCAN, with Bader's analysis of the density", "program": "our DFT code", "known_error": "In our tests on over 100 crystals, our DFT code's and VASP's mean charges of an element differed by 0.01 e in the median, and by about 0.3 e at most, in perchlorates, where our DFT code's match a calculation with all the electrons."}, "notes": ["A Bader charge is not an oxidation state: in a salt it's usually smaller, and in an alloy it also counts how the atoms share the space.", "Our own script averages the atoms' charges, and gives any maximum of the density on a bond between two like atoms of a non-metal or metalloid to those atoms.", "Electrons between the atoms, as in an electride, count as an atom's unless the density has a maximum there.", "The values leave out spin–orbit coupling.", "The remaining notes are on the crystal's structure and ground state.", "r²SCAN can give a metal moments that are too large, or that the real one lacks, and can choose the wrong order."], "values": {"mean_charges_e": {"Y": 1.47, "Ta": 1.04, "Ru": -1.01, "Si": -1.49}, "mean_basin_volumes_Å3": {"Y": 17.2, "Ta": 15.2, "Ru": 19.8, "Si": 24.1}}, "structure": {"cell": {"a": 3.953, "c": 7.526}, "sites": [["Y", "2g", 0, 0.5, 0.3477], ["Ta", "1a", 0, 0, 0], ["Ru", "1b", 0.5, 0.5, 0], ["Si", "2g", 0, 0.5, 0.7748]], "relaxed_in": "r²SCAN", "starting_structure": "a calculated one from the Open Quantum Materials Database"}, "ground_state": {"method": "r²SCAN", "program": "our DFT code", "energy_above_hull_meV_per_atom": 75, "magnetic_order": "antiferromagnetic"}, "run_times": {"this_property": ["Our DFT code, r²SCAN single point with Bader charges (12 atoms, 392 k-points, spin-polarised): 48 s on 16 vCPUs (Intel Xeon)."]}}